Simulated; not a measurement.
{"formula": "Zn4AsPI2", "space_group": "I-4", "property": "band gap", "method": {"name": "HSE06, without phonons or spin–orbit coupling, but for the values that name the coupling", "program": "dft", "known_error": "In our tests on 150 semiconductors to which it gave 1 to 4 eV, HSE06 missed the measured gap by 0.3 eV on average, and was up to about 1 eV too narrow in ionic ones."}, "notes": ["The change that spin–orbit coupling makes to the gap is from HSE06 made self-consistent with it.", "In our tests on 16 gaps under 4 eV, HSE06 with the coupling was 0.2 eV narrower than measured on average, and it can be 1 eV narrower in an ionic crystal."], "structure": {"cell": {"a": 5.949, "c": 11.752}, "sites": [["Zn", "8g", 0.1697, 0.2564, 0.1272], ["As", "2a", 0, 0, 0], ["P", "2c", 0, 0.5, 0.25], ["I", "2b", 0, 0, 0.5], ["I", "2d", 0, 0.5, 0.75]], "relaxed_in": "r²SCAN+rVV10", "starting_structure": "a calculated one from the Open Quantum Materials Database"}, "values": {"band_gap_eV": 2.59, "gap_type": "direct", "valence_top_at": "Γ", "conduction_bottom_at": "Γ", "least_direct_gap_eV": 2.59, "band_gap_with_spin_orbit_eV": 2.4, "least_direct_gap_with_spin_orbit_eV": 2.4}, "ground_state": {"method": "r²SCAN+rVV10", "program": "dft", "energy_above_hull_meV_per_atom": 2, "band_gap_eV": 2.1, "band_gap_with_spin_orbit_eV": 1.94, "magnetic_order": "none"}, "run_times": {"this_property": ["HSE06 single point with band energies (8 atoms, 4×4×4 k-mesh, bands at 2 k-points): 31 s on 16 vCPUs (Intel Xeon).", "HSE06 single point (8 atoms, 16 k-points): 12 s on 16 vCPUs (Intel Xeon).", "HSE06+SOC single point (8 atoms, 16 k-points): 76 s on 16 vCPUs (Intel Xeon).", "Together these used 32 vCPU-minutes."]}}